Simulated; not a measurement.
{"formula": "Pt8Cu2Ga", "space_group": "C2/m", "property": "relaxed structure and formation energy", "method": {"name": "r²SCAN", "program": "our DFT code", "known_error": "On alloys and other crystals with few anions or none in our tests, it missed measured formation enthalpies by 0.05 eV per atom and volumes by 1.5% on average. Its competing phases and elements may have used any of our builds. Put on one zero, their energies agreed within 0.13 meV per atom in nine of ten, but about one magnetic run in fifty ended in another state."}, "notes": ["A learned potential took the relaxation's first steps, and DFT finished it. No distortion of lower symmetry was looked for, except any that an order of spins or orbitals brings, so the crystal may be unstable against one.", "The values with spin–orbit coupling rest on a further run, with no atom moved. All the others leave it out. In our tests on six compounds, our DFT code and VASP differed by 0.01 eV per atom on average in the coupling's effect on the formation energy.", "The hull is built from a list of measured and predicted phases of these elements, in the same method. Most of those were relaxed by a learned potential and then loosely by DFT, which in a few left the potential's cell as it was.", "In our tests the cohesive energies of 22 transition metals missed by 0.4 eV per atom on average, and a compound carries its elements' errors in proportion.", "The states at the Fermi level are averaged over about 0.1 eV.", "A label such as Pt1 counts that element's sites, in the structure's order.", "The formation energy is relative to fcc Pt, fcc Cu and α-Ga.", "Our list of phases has no other structure of this formula, so none was compared."], "values": {"formation_energy_eV_per_atom": -0.216, "energy_above_hull_meV_per_atom": 53, "cohesive_energy_eV_per_atom": 5.31, "band_gap_eV": 0.0, "states_at_fermi_level_per_eV_per_atom": 0.68, "unenhanced_sommerfeld_coefficient_mJ_per_K2_per_mol_of_atoms": 1.61, "density_g_per_cm3": 18.21, "volume_Å3_per_atom": 14.57, "magnetic_order": "none", "formation_energy_with_spin_orbit_eV_per_atom": -0.2, "band_gap_with_spin_orbit_eV": 0.0, "states_at_fermi_level_with_spin_orbit_per_eV_per_atom": 0.72, "dimensions_of_bonding": 3, "is_polar": false, "nearest_neighbours_Å": {"Pt–Cu": 2.66, "Pt–Ga": 2.68}, "neighbours": {"Pt1": "3 Cu (1 at 2.66 and 2 at 2.72 Å), 8 Pt (2 at 2.69, 5 at 2.79 and 1 at 2.87 Å) and 1 Ga at 2.70 Å [cuboctahedron]", "Pt2": "1 Ga at 2.68 Å, 3 Cu (1 at 2.70 and 2 at 2.79 Å) and 8 Pt at 2.73 to 2.79 Å [cuboctahedron]", "Pt3": "3 Cu (1 at 2.66 and 2 at 2.72 Å), 7 Pt at 2.69 to 2.78 Å and 2 Ga at 2.79 Å [cuboctahedron]", "Pt4": "1 Cu at 2.68 Å, 9 Pt at 2.73 to 2.79 Å and 2 Ga at 2.77 Å [cuboctahedron]", "Cu": "10 Pt at 2.66 to 2.79 Å and 2 Cu at 2.76 Å [cuboctahedron]", "Ga": "12 Pt at 2.68 to 2.79 Å [cuboctahedron]"}, "shortest_distances_of_other_pairs_Å": {"Cu–Ga": 3.85, "Ga–Ga": 3.93}, "lowest_mixture_of_other_formulas": [{"formula": "Pt3Cu", "space_group": "Cmmm", "share_of_atoms": 0.606, "formation_energy_eV_per_atom": -0.141, "structure_is_from": "Alexandria"}, {"formula": "Pt3Ga", "space_group": "P4/mbm", "share_of_atoms": 0.303, "formation_energy_eV_per_atom": -0.48, "structure_is_from": "the Materials Project"}, {"formula": "Pt3Cu2Ga", "space_group": "C2/m", "share_of_atoms": 0.091, "formation_energy_eV_per_atom": -0.419, "structure_is_from": "our own calculations"}], "energy_above_that_mixture_meV_per_atom": 53}, "structure": {"cell": {"a": 13.861, "b": 3.93, "c": 6.104, "beta": 105.4}, "sites": [["Pt", "4i", 0.0949, 0, 0.4479], ["Pt", "4i", 0.1804, 0, 0.9161], ["Pt", "4i", 0.3603, 0, 0.8088], ["Pt", "4i", 0.4523, 0, 0.2731], ["Cu", "4i", 0.2735, 0, 0.3645], ["Ga", "2a", 0, 0, 0]], "relaxed_in": "r²SCAN", "before_relaxation": {"source": "a calculated one from the Alexandria database", "space_group": "C2/m", "cell": {"a": 14, "b": 3.97, "c": 6.164, "beta": 105.47}, "sites": [["Pt", "4i", 0.0948, 0, 0.4488], ["Pt", "4i", 0.1808, 0, 0.915], ["Pt", "4i", 0.3611, 0, 0.8103], ["Pt", "4i", 0.4524, 0, 0.2731], ["Cu", "4i", 0.2733, 0, 0.3645], ["Ga", "2a", 0, 0, 0]]}}, "notes_on_the_results": {"notes": ["No lower state came from starting with parallel or opposed spins."]}, "run_times": {"relaxation_and_ground_state": ["The learned potential PET-MAD, first guess at the structure, which DFT may not use (11 atoms): 10 s on 4 vCPUs (Intel Xeon).", "Our DFT code, r²SCAN single point, 2 runs (11 atoms): 26 s (225 k-points, light settings) and 29 s (72 k-points, spin-polarised) on 4 vCPUs (Intel Xeon).", "Our DFT code, r²SCAN single point, 13 runs (11 atoms): from 7 s to 29 s (both of those: 225 k-points, spin-polarised, light settings) on 16 vCPUs, summing to 3.1 min.", "Our DFT code, r²SCAN relaxation (11 atoms, 240 k-points, 6 steps): 10 s on 16 vCPUs (AMD EPYC).", "Our DFT code, r²SCAN single point with band energies (11 atoms, 336 k-points, bands at 404 k-points): 17 s on 16 vCPUs (AMD EPYC).", "Our DFT code, r²SCAN single point with density of states (11 atoms, 135 k-points, 1,080-point k-mesh for the density of states): 8 s on 16 vCPUs (AMD EPYC).", "Our DFT code, r²SCAN+SOC single point with density of states (11 atoms, 135 k-points, 1,080-point k-mesh for the density of states): 67 s on 16 vCPUs (Intel Xeon).", "Together these used 82 vCPU-minutes."]}}